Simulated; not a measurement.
{"formula": "K3PaU2Te6", "space_group": "C2/m", "property": "magnetic ground state among collinear orders", "method": {"name": "r²SCAN+rVV10", "program": "dft", "known_error": "On compounds of Ce, Yb and the actinides in our tests, it told rightly whether a magnet has a net moment or is an antiferromagnet in 29 of 41, and gave moments to 30 of 43 that have no magnetic order. Its competing phases and elements may have used any of our builds. Put on one zero, their energies agreed within 0.13 meV per atom in nine of ten, but about one magnetic run in fifty ended in another state."}, "notes": ["The moments are spins alone, and a site's is that within a sphere whose radius is about 0.4 of its atom's shortest bond.", "A label such as Te1 counts that element's sites, in the structure's order.", "The values with spin–orbit coupling rest on a further run, with no atom moved and the spins started along c. All the others leave it out. A small change in an actinide's spin doesn't show that the coupling matters little.", "Few compounds of Pa have been made, so a missing competing phase is likelier than usual.", "A partly filled 5f shell has several states in r²SCAN, and a calculation can end in one that is up to 0.1 eV per atom above the lowest, with another gap and another ranking of the magnetic orders. In our tests, r²SCAN's volumes for metals with moments on uranium, plutonium or americium ran from 6% too small to 15% too large.", "The moments on protactinium and uranium are the spins alone, without the orbital moment, which opposes the spin and is usually as large or larger. The real moments on protactinium and uranium, and their order, may be quite different, and in many such metals they vanish.", "DFT can miss strong correlation in the 5f bands of protactinium and uranium, so the real states at the Fermi level may be quite different.", "r²SCAN+rVV10 can give a metal moments that are too large, or that the real one lacks, and can choose the wrong order."], "caution": "Some of these results are doubtful; see the notes after them.", "structure": {"cell": {"a": 7.751, "b": 13.521, "c": 8.64, "beta": 107.63}, "sites": [["K", "2a", 0, 0, 0], ["K", "4g", 0, 0.332, 0], ["Pa", "2d", 0, 0.5, 0.5], ["U", "4h", 0, 0.1655, 0.5], ["Te", "4i", 0.2434, 0, 0.7205], ["Te", "8j", 0.2378, 0.3346, 0.719]], "relaxed_in": "r²SCAN+rVV10", "starting_structure": "a calculated one from the Alexandria database"}, "values": {"magnetic_order": "antiferromagnetic", "kind_of_order_is_decided_in_this_method": false, "net_moment_μB_per_formula_unit": 0.0, "site_moments_μB": {"Pa": [1.42, -1.42], "U": [2.78, -2.78], "Te1": [0.04, -0.04], "Te2": [0.04, -0.04]}, "with_spin_orbit": {"sizes_of_spin_moments_μB": {"Pa": 1.29, "U": 2.64}}, "without_it_on_the_same_k_points": {"sizes_of_spin_moments_μB": {"Pa": 1.42, "U": 2.78}}, "list_of_orders": [{"order": "the ground state's order (spins opposed in none of the Pa–U pairs at 4.48 Å, none at 4.53 Å and all at 8.62 Å)", "energy_meV_per_magnetic_atom": -1.5}, {"order": "parallel spins", "energy_meV_per_magnetic_atom": 0}, {"order": "spins opposed in half of the Pa–U pairs at 4.48 Å, none at 4.53 Å and all at 8.62 Å", "energy_meV_per_magnetic_atom": 22}, {"order": "spins opposed in half of the Pa–U pairs at 4.48 Å, all at 4.53 Å and half at 8.62 Å", "energy_meV_per_magnetic_atom": 28}, {"order": "spins opposed in all of the Pa–U pairs at 4.48 Å, none at 4.53 Å and all at 8.62 Å", "energy_meV_per_magnetic_atom": 38}]}, "ground_state": {"method": "r²SCAN+rVV10", "program": "dft", "energy_above_hull_meV_per_atom": 10}, "notes_on_the_results": {"notes": ["By their coarse meshes of k-points, the list's energies can be several meV off.", "The magnetic order is undecided, since the lowest states are too close to rank with confidence. One of them has a net moment of 8.0 μB per formula unit, and the values are for another. Spins are parallel out to 7.79 Å, and opposed in all of the Pa–U pairs at 8.63 Å and in all of the U–U pairs at 8.64 Å. The spins form alternating (001) layers, 8.2 Å apart.", "This is the lowest state found from 14 collinear starts. The list's distances and energies, per Pa or U atom, are from rougher runs with fewer k-points, on the structure relaxed from parallel spins. With the two compared states relaxed and with the full k-points, this state lies 1.3 meV per Pa or U atom below parallel spins. The list leaves out further states, from +30 up.", "Spin–orbit coupling takes the ground state's density of states at the Fermi level from 0.29 to 0.35 per eV per atom."]}}